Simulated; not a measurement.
{"material": "amorphous SiO₂/largely crystalline HfO₂ with an oxide layer of 75% Ca and 25% Ti", "family": "dipole layers between amorphous silica and largely crystalline hafnia", "design": {"dopant": "Ti", "codopant": "Ca", "share": 75}, "added_cations_1e14_per_cm2": {"Ca": 5.44, "Ti": 1.81}, "method": "Learned potentials made this structure. NEP89 quenched the two films, and PET-MAD relaxed them, and then, with every mass set to 25 u, melted the middle of the stack at 5000 K, held it at 3200 K for 4.5 ps, cooled it to 1400 K in 9 ps and then to 100 K, and relaxed it. r²SCAN at 500 eV (PAW, Γ point, dipole correction) then relaxed it for up to 12 steps, towards 0.12 eV/Å. Atoms tagged 0 stayed where the potentials put them, and those tagged 2 moved as one body. The undoped stacks' and crystalline oxides' values were calculated beforehand in the DFT code, with the same PAW files. A threshold shift is the vacuum step of a blank, which is the same stack with a layer of HfO₂, less this stack's.", "check_against_measurements": "This method missed its check: for six elements, differences between mean shifts were 0.32 V off, where 0.25 was allowed and predicting no change gives 0.44. That supports a large change's direction, and not its size. The other quantities are unchecked. No measured shift was compared for Ca. Measured with Ti alone, in other stacks: about +0.25 V for 1 nm of its oxide (Maeng et al., Applied Physics Letters 96, 082905, 2010).", "limits": "There is no silicon channel, gate metal or fixed charge, and the layer was put at the interface by hand. The potentials have no explicit long-range electrostatics. PET-MAD's energies favour large dipoles more than r²SCAN's do, so it probably exaggerates differences between layers. The slab's free faces can set its gap. The melt's height is fixed by an assumed volume for each oxide, which the added thickness mostly repeats.", "note": "This is one small glass. Its step scatters from glass to glass by 0.6 to 1.2 V, depending on the layer, so only the mean of many is a prediction. A state's shares are as the DFT code divides it among the atoms, and another division would give other shares.", "zero_of_the_shifts": "The blank only adds HfO₂ to HfO₂, which should shift nothing, yet its vacuum step lies 0.26 ± 0.05 V from that of the stack with no layer, for an unknown cause. So the zero of these shifts is unsure by about that much, and those from the blank were mostly more negative than the measured ones.", "threshold_shift_of_all_cells_V": {"mean": -0.563, "standard_error": 0.072, "cells": 128, "mean_from_the_stack_with_no_layer": -0.298}, "r2SCAN": {"vacuum_step_hafnia_less_silica_eV": 0.612, "slab_gap_eV": 3.599, "highest_filled_state_shares": {"O": 0.95, "Si": 0.0, "Hf": 0.04, "Ca": 0.01, "Ti": 0.0}, "lowest_empty_state_shares": {"O": 0.65, "Si": 0.3, "Hf": 0.0, "Ca": 0.03, "Ti": 0.02}, "threshold_shift_V": -2.03, "largest_force_left_eV_per_angstrom": 1.508, "dopants": {"Ca": {"effective_coordination_number": 4.93, "oxygen_bond_angstrom": 2.335, "share_of_its_oxygens_on_Si": 0.35, "share_of_its_oxygens_on_Hf": 0.58}, "Ti": {"effective_coordination_number": 3.82, "oxygen_bond_angstrom": 1.835, "share_of_its_oxygens_on_Si": 0.38, "share_of_its_oxygens_on_Hf": 0.25}}, "Si_O_Si_bridges": 44, "oxygens_on_one_Si": 8, "O_O_bonds": 0}, "structure_from_the_learned_potentials": {"cell_angstrom": [10.5, 10.5, 29.0], "elements": "O O O O O O Si O O O O O Si Si O O Si O O Si O O Si Si O O O Si O Si Si O O O O O Si O O O Si O O Si Si Si O Si Si Si Si Si O O Si Si O O O O O Si O O Si O O O O O O O Hf O Hf Hf O Hf Hf Hf O Hf O O O O O O O Hf Hf O Hf Hf O O O O Hf O O O Hf O O O O Hf O O O O O Hf O O O Hf Hf Hf O Hf O O O Hf Hf O O O O O O O O O O Hf Hf O O O Hf O O Ca O Ca Ti O O Ca Ca O O Ca Ca O Ti O O O", "tags": "110111010000111101000011111101010110011010100010111110011111100110000001211121212222122121212111212211212112111221112111122221221122122221211122111111111111111111", "positions_angstrom": [[7.987, 3.78, 11.848], [3.426, 3.59, 11.439], [5.738, 10.232, 6.435], [5.765, 3.719, 10.35], [1.46, 1.982, 12.359], [5.559, 10.029, 12.745], [6.43, 6.566, 7.664], [1.181, 5.45, 12.125], [1.25, 0.537, 7.549], [0.655, 1.933, 5.428], [3.642, 8.702, 6.874], [6.142, 5.999, 9.185], [5.193, 0.966, 12.092], [5.186, 6.937, 10.121], [10.056, 1.34, 9.254], [3.663, 8.964, 15.283], [0.728, 7.141, 8.065], [2.284, 1.921, 9.514], [9.621, 7.134, 5.518], [8.644, 1.46, 8.403], [10.139, 5.967, 7.822], [3.02, 0.403, 5.756], [4.81, 4.378, 11.478], [6.389, 8.688, 12.286], [4.132, 1.742, 13.11], [6.631, 1.645, 11.746], [9.892, 7.334, 12.0], [1.316, 4.998, 13.768], [0.461, 9.756, 5.323], [6.371, 6.775, 14.543], [0.999, 1.764, 8.585], [4.554, 5.959, 11.253], [2.16, 6.698, 7.412], [0.843, 7.035, 9.726], [3.08, 9.499, 17.899], [4.944, 6.432, 6.949], [1.363, 0.512, 5.932], [7.804, 2.429, 9.427], [5.725, 7.469, 13.155], [7.773, 0.113, 8.177], [3.241, 0.616, 9.694], [8.379, 9.39, 6.006], [7.408, 5.64, 13.949], [7.14, 9.61, 7.063], [4.124, 10.233, 6.813], [3.674, 7.267, 7.584], [5.195, 1.144, 15.607], [10.28, 2.947, 6.413], [0.808, 6.847, 11.352], [9.544, 8.717, 12.81], [1.748, 9.584, 11.872], [7.073, 2.886, 10.77], [0.064, 4.064, 14.178], [0.056, 8.493, 7.469], [9.87, 8.713, 6.016], [2.798, 2.736, 12.675], [9.71, 8.76, 14.411], [1.93, 7.922, 11.877], [0.12, 9.83, 12.156], [1.762, 6.272, 14.639], [7.97, 9.0, 12.381], [9.252, 5.818, 6.466], [8.962, 2.128, 6.951], [5.933, 8.219, 10.782], [7.184, 4.174, 13.312], [9.746, 4.379, 5.822], [3.961, 7.389, 9.18], [6.796, 8.162, 7.727], [7.65, 5.815, 6.871], [4.055, 0.388, 8.306], [0.745, 3.134, 7.728], [2.245, 10.011, 10.362], [5.236, 6.652, 22.147], [8.774, 1.627, 19.924], [5.084, 5.475, 17.521], [8.782, 5.586, 18.136], [5.235, 2.768, 23.62], [6.963, 8.068, 19.471], [3.486, 4.064, 23.25], [1.713, 0.394, 18.463], [1.736, 2.769, 23.623], [6.987, 9.315, 23.248], [10.486, 0.286, 21.862], [6.986, 2.815, 21.666], [8.812, 6.857, 19.868], [5.238, 8.02, 23.618], [5.236, 10.461, 23.672], [1.769, 4.155, 19.905], [3.484, 2.814, 21.665], [1.771, 5.609, 18.529], [3.486, 9.315, 23.248], [0.106, 4.463, 17.941], [6.984, 4.064, 23.25], [10.464, 3.075, 19.592], [5.211, 1.791, 20.074], [5.403, 4.158, 19.141], [3.486, 0.287, 21.858], [7.784, 9.196, 17.393], [8.734, 6.651, 22.148], [10.489, 8.065, 21.662], [0.086, 9.686, 17.776], [8.701, 9.417, 19.671], [10.486, 9.312, 23.249], [1.707, 1.665, 20.058], [3.487, 5.537, 21.861], [7.98, 3.876, 17.22], [7.106, 8.108, 15.031], [1.736, 6.651, 22.146], [8.618, 1.247, 16.187], [0.066, 1.751, 18.027], [5.597, 4.175, 12.888], [8.736, 8.02, 23.619], [8.736, 10.461, 23.677], [6.98, 2.909, 19.543], [3.23, 4.362, 17.769], [1.657, 9.454, 19.909], [10.487, 2.812, 21.668], [8.825, 0.411, 18.12], [10.456, 8.358, 19.542], [3.584, 3.024, 19.52], [5.464, 3.835, 16.379], [5.237, 1.401, 22.147], [3.487, 8.064, 21.663], [1.736, 5.21, 23.673], [5.236, 5.211, 23.675], [6.859, 2.376, 16.133], [1.736, 1.401, 22.15], [8.737, 2.77, 23.623], [3.414, 6.856, 17.911], [5.184, 6.919, 20.068], [8.732, 5.21, 23.676], [6.984, 5.537, 21.86], [1.847, 6.898, 20.074], [6.99, 8.065, 21.662], [1.736, 8.019, 23.617], [6.988, 0.289, 21.86], [1.737, 10.46, 23.675], [3.577, 8.237, 19.521], [10.485, 4.065, 23.252], [3.303, 1.712, 18.039], [8.673, 4.168, 19.718], [5.381, 9.272, 19.33], [8.738, 1.402, 22.151], [10.484, 5.537, 21.862], [4.456, 0.872, 10.691], [9.891, 2.375, 12.847], [2.775, 9.946, 13.024], [1.834, 8.187, 16.446], [8.606, 8.324, 15.974], [2.363, 0.946, 15.478], [5.187, 6.305, 15.494], [3.442, 7.46, 13.671], [9.924, 3.115, 16.21], [8.936, 6.666, 16.367], [6.904, 1.498, 18.05], [3.481, 2.893, 16.028], [5.025, 0.194, 17.74], [0.349, 7.031, 18.025], [3.661, 0.128, 14.684], [2.624, 3.887, 13.858], [6.831, 6.466, 18.093], [7.678, 3.005, 14.288]]}, "structure_after_r2SCAN": {"cell_angstrom": [10.5, 10.5, 29.0], "elements": "O O O O O O Si O O O O O Si Si O O Si O O Si O O Si Si O O O Si O Si Si O O O O O Si O O O Si O O Si Si Si O Si Si Si Si Si O O Si Si O O O O O Si O O Si O O O O O O O Hf O Hf Hf O Hf Hf Hf O Hf O O O O O O O Hf Hf O Hf Hf O O O O Hf O O O Hf O O O O Hf O O O O O Hf O O O Hf Hf Hf O Hf O O O Hf Hf O O O O O O O O O O Hf Hf O O O Hf O O Ca O Ca Ti O O Ca Ca O O Ca Ca O Ti O O O", "tags": "110111010000111101000011111101010110011010100010111110011111100110000001211121212222122121212111212211212112111221112111122221221122122221211122111111111111111111", "positions_angstrom": [[8.025, 3.843, 11.632], [3.473, 3.586, 11.428], [5.738, 10.232, 6.435], [5.744, 3.728, 10.26], [1.524, 1.98, 12.282], [5.664, 10.002, 12.644], [6.43, 6.566, 7.664], [1.324, 5.419, 12.05], [1.25, 0.537, 7.549], [0.655, 1.933, 5.428], [3.642, 8.702, 6.874], [6.142, 5.999, 9.185], [5.243, 0.948, 12.062], [5.189, 6.939, 10.118], [10.05, 1.35, 9.257], [3.538, 8.757, 14.974], [0.728, 7.141, 8.065], [2.283, 1.909, 9.506], [9.621, 7.134, 5.518], [8.644, 1.46, 8.403], [10.139, 5.967, 7.822], [3.02, 0.403, 5.756], [4.852, 4.366, 11.449], [6.498, 8.668, 12.221], [4.236, 1.763, 13.101], [6.65, 1.662, 11.641], [9.988, 7.281, 11.946], [1.403, 4.908, 13.68], [0.461, 9.756, 5.323], [6.629, 6.691, 14.473], [0.999, 1.764, 8.585], [4.579, 5.96, 11.263], [2.16, 6.698, 7.412], [0.898, 7.033, 9.701], [3.657, 9.262, 17.655], [4.944, 6.432, 6.949], [1.363, 0.512, 5.932], [7.774, 2.456, 9.322], [5.942, 7.423, 13.118], [7.773, 0.113, 8.177], [3.254, 0.61, 9.689], [8.379, 9.39, 6.006], [7.646, 5.569, 13.82], [7.14, 9.61, 7.063], [4.124, 10.233, 6.813], [3.674, 7.267, 7.584], [5.22, 0.718, 15.359], [10.28, 2.947, 6.413], [0.919, 6.823, 11.326], [9.65, 8.718, 12.643], [1.838, 9.555, 11.764], [7.058, 2.906, 10.667], [0.158, 3.957, 13.982], [0.056, 8.493, 7.469], [9.87, 8.713, 6.016], [2.871, 2.683, 12.649], [9.895, 8.833, 14.216], [2.041, 7.899, 11.856], [0.203, 9.788, 11.933], [1.866, 6.158, 14.564], [8.077, 9.0, 12.229], [9.252, 5.818, 6.466], [8.962, 2.128, 6.951], [5.961, 8.21, 10.739], [7.327, 4.144, 13.148], [9.746, 4.379, 5.822], [3.961, 7.389, 9.18], [6.796, 8.162, 7.727], [7.65, 5.815, 6.871], [4.055, 0.388, 8.306], [0.745, 3.134, 7.728], [2.296, 9.93, 10.228], [5.786, 6.357, 21.92], [9.295, 1.382, 19.75], [5.61, 5.332, 17.547], [9.457, 5.409, 17.782], [5.785, 2.473, 23.393], [7.522, 7.837, 19.215], [4.035, 3.769, 23.023], [2.269, 0.129, 18.209], [2.286, 2.474, 23.395], [7.536, 9.02, 23.021], [11.036, -0.01, 21.635], [7.535, 2.519, 21.439], [9.352, 6.596, 19.652], [5.788, 7.725, 23.391], [5.785, 10.165, 23.445], [2.303, 3.88, 19.748], [4.033, 2.518, 21.438], [2.332, 5.304, 18.367], [4.035, 9.019, 23.021], [0.771, 4.129, 17.682], [7.533, 3.769, 23.023], [11.006, 2.813, 19.374], [5.759, 1.476, 19.836], [5.936, 3.91, 19.062], [4.035, -0.009, 21.631], [8.116, 9.074, 17.313], [9.283, 6.355, 21.921], [11.039, 7.77, 21.434], [0.558, 9.374, 17.523], [9.253, 9.177, 19.486], [11.036, 9.017, 23.022], [2.27, 1.383, 19.821], [4.036, 5.242, 21.634], [8.932, 3.811, 16.522], [7.382, 7.998, 14.983], [2.285, 6.355, 21.919], [9.218, 0.979, 15.971], [0.58, 1.432, 17.892], [5.711, 4.191, 12.821], [9.286, 7.724, 23.392], [9.285, 10.166, 23.45], [7.474, 2.667, 19.416], [3.831, 4.103, 17.64], [2.187, 9.192, 19.644], [11.036, 2.517, 21.441], [9.327, 0.207, 17.963], [10.969, 8.086, 19.362], [4.119, 2.726, 19.324], [6.153, 3.628, 16.372], [5.786, 1.106, 21.92], [4.036, 7.768, 21.436], [2.285, 4.915, 23.446], [5.785, 4.915, 23.448], [7.675, 2.404, 15.951], [2.285, 1.105, 21.922], [9.287, 2.474, 23.396], [3.88, 6.617, 17.709], [5.707, 6.57, 19.664], [9.282, 4.915, 23.449], [7.534, 5.241, 21.633], [2.381, 6.643, 19.863], [7.539, 7.77, 21.435], [2.285, 7.724, 23.39], [7.538, -0.007, 21.633], [2.286, 10.165, 23.448], [4.079, 8.003, 19.267], [11.034, 3.769, 23.025], [3.861, 1.455, 17.829], [9.171, 3.887, 19.24], [5.906, 9.007, 19.174], [9.287, 1.107, 21.924], [11.033, 5.242, 21.635], [4.455, 0.892, 10.684], [9.921, 2.365, 12.669], [2.843, 10.112, 12.828], [2.011, 7.871, 16.29], [8.96, 8.329, 15.802], [2.429, 1.045, 15.469], [5.483, 6.13, 15.419], [3.649, 7.144, 13.571], [10.938, 2.54, 15.939], [9.53, 6.723, 16.138], [7.52, 1.426, 17.804], [4.131, 2.716, 15.842], [5.641, -0.025, 17.531], [0.83, 6.672, 17.891], [3.642, 0.006, 14.617], [2.724, 3.819, 13.844], [7.48, 6.217, 17.816], [7.846, 2.856, 13.938]]}, "run_times": ["melt and quench of 2 cells with the learned potential PET-MAD, 64 runs (162 atoms): 3,599 to 6,695 s each on 4 vCPUs (AMD EPYC, Intel Xeon).", "r²SCAN relaxation, 128 runs (162 atoms): 122 to 796 s each on 16 vCPUs (AMD EPYC, Intel Xeon).", "HSE06 single point, 4 runs (162 atoms): 448 to 781 s each on 16 vCPUs (AMD EPYC, Intel Xeon)."]}